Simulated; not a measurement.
{"material": "amorphous Si₃N₄", "defect": "Sr in place of Si", "method": "These results are calculated by density functional theory, in the hybrid HSE06 unless a key names another functional. The film is modelled by 6 periodic cells, with no surface, which were chosen from 32 for a low energy, a wide gap and few dangling bonds. First learned NEP potentials quenched them from the melt at about 20 K/ps and a chosen density, with springs against gas molecules, and the learned PET-MAD-S 1.6 annealed those. r²SCAN then aged each by keeping whichever of over 100 local disturbances lowered it, and r²SCAN+rVV10 relaxed it to zero stress. Plain r²SCAN then relaxed its atoms once more. Each site is a random Si atom of a cell. The film only relaxes about the defect, and isn't melted or annealed with it, so an impurity that was there during growth may be bonded otherwise. Our plane-wave PAW DFT code relaxed each charge at fixed volume and spin, first in r²SCAN (500 eV) from distorted starts and from the neighbouring charges' structures, and then in HSE06 (450 eV) from the best of those, at Γ. Spin–orbit coupling and zero-point motion are left out. Charged cells have Kumagai and Oba's correction, and vertical levels that of Gake et al., both in our own code, with the film's dielectric constants from perturbation theory in r²SCAN, at Γ in one to three of its cells.", "known_error": "In our tests, mostly on vacancies, H and main-group guests in oxides and nitrides, a site's thermodynamic level in HSE06 moved by 0.05 eV in VASP at the same structures (root mean square), by 0.2 in a cell four times as large, and by 0.2 with 60% more starts, which moved a mean of six sites by 0.1. Most hardly moved, and a few by 1 eV or more. Those starts moved HSE06's vertical levels by 0.4 eV, and formation energies in both HSE06 and r²SCAN by 0.2, apart from two sites in Si₃N₄. Where we compared them, HSE06's gaps of such cells lay from about 1.5 eV under measured ones (SiO₂ and AlN) to about 1 over (Nb₂O₅), so whether a level near an edge is in a real film's gap isn't settled.", "check_against_measurements": "We found no measured level of an identified defect in an amorphous nitride. In HSE06, eleven vertical levels in amorphous oxides were 0.9 eV from measured absorption, photoemission and detrapping energies (root mean square), which misses our bar of 0.6, though an absorption also has the attraction that these leave out. The error in a change was 1.2 eV, against 2.1 for predicting none. HSE06's thermodynamic levels in two silicate glasses failed against redox potentials in melts: under 80% of pairs were in order, and changes were worse than predicting none. A melt compensates each charge and these cells don't, and the errors follow the defect's charge, by about 1 eV for each unit.", "warnings": [], "definitions": "A level is the Fermi level at which two relaxed charges are equal in energy, whatever barrier lies between them. A vertical level keeps the atoms of its first charge, and has no attraction between electron and hole. Each method's edges are its own highest filled and lowest empty levels of the same cell with nothing added. They can be tail states, and they and the film's own traps can lie on the miscoordinated atoms that a fast quench leaves. U is the level at which a charge gains an electron less that at which it loses one. It is given only at sites where every carrier is on or beside the defect, and the spin on the Sr changes in both steps with no bond between anions made or broken, so its mean needn't be the difference of the mean levels. A carrier counts as spread if under about half of it lies in a sphere of 15 atoms' volume. So small a cell can't hold a shallow, hydrogen-like state. A state with no unpaired electron is spin-restricted. Each method has its own state of each charge, which is the lowest that it found, except that one with a spread carrier has to be 0.7 eV lower to count, and one with a carrier trapped elsewhere 0.5 eV. Charges that weren't tried can be lower, as the film itself can trap further carriers. A bond is any contact within 0.45 Å of the covalent radii's sum that no third atom bridges at over 80°. Formation energies have the Fermi level at the method's own valence edge, and exchange atoms with fcc Sr and Si. They leave out what the glass itself gained, where undoing the defect shows a gain. If the Sr held all the change, its formal valence would be the charge plus 4. An atom's spin or share is that in its Voronoi cell.", "charges_tried": ["0", "−1", "−2"], "site": "4 of 6", "place_angstrom": [2.08, 3.61, 10.06], "bonds_of_the_Si_that_was_there_in_r2scan": "N at 1.72, N at 1.73, N at 1.74, N at 1.76 Å", "the_host_cells_atoms_by_number_of_bonds_in_r2scan": {"N": {"2": 3, "3": 56, "4": 5}, "Si": {"4": 46, "5": 2}}, "structure_before_relaxing_made_from_the_r2scan_host": {"lattice_angstrom": [[10.895, -0.11, -0.23], [-0.111, 10.593, 0.037], [-0.231, 0.037, 10.568]], "positions_angstrom": {"N1": [8.18, 4.23, 0.93], "N2": [6.52, 0.1, 9.46], "N3": [7.82, 9.2, 4.79], "N4": [3.16, 2.53, 0.58], "N5": [0.16, 4.86, 8.09], "N6": [5.73, 0.32, 6.84], "N7": [5.23, 3.56, 2.25], "N8": [5.9, 0.13, 4.06], "N9": [1.57, 10.33, 7.78], "N10": [7.11, 6.58, 0.59], "N11": [5.29, 4.15, 7.15], "N12": [2.09, 9.65, 10.44], "N13": [7.27, 9.54, 2.02], "N14": [4.32, 7.58, 6.56], "N15": [3.23, 3.65, 5.17], "N16": [2.48, 4.24, 2.72], "N17": [7.47, 2.34, 8.16], "N18": [1.25, 0.19, 2.22], "N19": [9.86, 2.35, 6.88], "N20": [9.54, 6.27, 9.98], "N21": [8.59, 1.46, 0.4], "N22": [4.88, 6.47, 9.06], "N23": [1.02, 7.09, 6.51], "N24": [9.58, 3.28, 4.01], "N25": [4.81, 5.26, 4.49], "N26": [6.9, 1.74, 2.34], "N27": [1.92, 1.7, 6.45], "N28": [6.91, 8.38, 7.76], "N29": [8.71, 10.39, 7.96], "N30": [4.51, 9.2, 8.72], "N31": [4.66, 8.19, 0.63], "N32": [4.71, 6.1, 1.79], "N33": [8.92, 7.16, 2.11], "N34": [7.29, 5.13, 8.63], "N35": [2.18, 9.92, 4.8], "N36": [9.76, 3.53, 9.56], "N37": [10.87, 2.75, 1.55], "N38": [7.17, 5.26, 3.31], "N39": [8.37, 8.78, 10.25], "N40": [5.85, 2.62, 10.38], "N41": [7.79, 4.11, 5.99], "N42": [1.22, 1.8, 4.05], "N43": [1.27, 2.48, 8.97], "N44": [5.33, 8.03, 3.6], "N45": [9.33, 7.93, 6.5], "N46": [3.6, 4.05, 9.38], "N47": [-0.28, 8.82, 8.97], "N48": [2.66, 8.55, 2.48], "N49": [1.31, 4.8, 0.21], "N50": [10.42, 10.21, 5.78], "N51": [2.99, 6.85, 4.39], "N52": [9.47, 0.51, 3.03], "N53": [5.72, 2.46, 4.88], "N54": [2.82, 5.52, 7.28], "N55": [0.02, 5.5, 2.73], "N56": [2.38, 7.81, 8.79], "N57": [3.78, 1.49, 3.0], "N58": [8.13, 1.24, 5.53], "N59": [3.88, 1.31, 8.79], "N60": [9.49, 5.95, 4.81], "N61": [0.95, 4.51, 5.32], "N62": [0.29, 7.95, 4.06], "N63": [0.25, 8.2, 1.18], "N64": [6.75, 6.78, 5.57], "Si65": [7.53, 9.54, 8.91], "Si66": [6.29, 0.96, 5.51], "Si67": [5.5, 5.11, 2.94], "Si68": [5.27, 7.87, 7.98], "Si69": [10.62, 7.15, 2.35], "Si70": [8.03, 5.71, 1.96], "Si71": [4.94, 7.01, 5.02], "Si72": [5.34, 6.65, 0.23], "Si73": [1.35, 0.1, 6.06], "Si74": [7.65, 8.09, 6.18], "Si75": [7.79, 5.53, 4.99], "Si76": [4.2, 5.05, 8.19], "Si77": [5.13, 0.16, 8.33], "Si78": [10.46, 7.28, 5.35], "Si79": [6.63, 3.06, 1.33], "Si80": [-0.21, 3.17, 8.38], "Si81": [4.85, 3.74, 5.55], "Si82": [8.1, 0.59, 1.91], "Si83": [1.75, 2.88, 5.28], "Si84": [2.38, 0.58, 3.5], "Si85": [2.02, 8.28, 4.08], "Si86": [7.11, 1.65, 9.69], "Si87": [3.44, 8.7, 9.91], "Si88": [10.62, 5.05, 9.49], "Si89": [6.99, 3.97, 7.55], "Si90": [8.9, 2.9, 5.45], "Si91": [9.89, 9.35, 7.28], "Si92": [9.53, 2.9, 0.5], "Si93": [7.93, 5.56, 10.0], "Si94": [7.91, 8.21, 1.15], "Si95": [9.12, -0.08, 4.68], "Si96": [0.98, 4.37, 1.87], "Si97": [1.35, 9.15, 8.96], "Si98": [4.19, 7.75, 2.26], "Si99": [2.68, 7.22, 7.19], "Si100": [3.54, 2.98, 2.14], "Si101": [11.0, 1.32, 2.58], "Si102": [2.93, 5.1, 4.26], "Si103": [5.48, 1.63, 3.37], "Si104": [6.51, 9.3, 3.63], "Si105": [1.56, 9.36, 1.39], "Si106": [1.18, 5.39, 6.84], "Si107": [2.27, 1.35, 8.1], "Si108": [10.42, 4.69, 4.07], "Si109": [8.53, 1.32, 7.27], "Si110": [9.9, 7.98, 10.1], "Si111": [4.21, 2.55, 9.93], "Sr112": [2.08, 3.61, 10.06]}}, "gap_in_hse06_ev": 4.14, "gap_in_r2scan_ev": 3.26, "levels": [{"charges": "0/−1", "above_valence_edge_in_hse06_ev": 1.32, "below_conduction_edge_in_hse06_ev": 2.82, "above_valence_edge_in_r2scan_ev": 0.38, "notes_on_hse06": ["Here a carrier lies mainly on the film's atoms beyond the defect's first neighbours at charge −1, in a trap that the film has anyway or that the defect made."]}, {"charges": "−1/−2", "above_valence_edge_in_hse06_ev": 1.75, "below_conduction_edge_in_hse06_ev": 2.39, "above_valence_edge_in_r2scan_ev": 1.32, "notes_on_hse06": ["Here a carrier lies mainly on the film's atoms beyond the defect's first neighbours at charge −1, in a trap that the film has anyway or that the defect made."]}], "vertical_levels": [{"from_charge": "−2", "to_charge": "−1", "above_valence_edge_in_hse06_ev": 0.44, "below_conduction_edge_in_hse06_ev": 3.7}], "states_in_hse06": [{"charge": "0", "unpaired_electrons": 0, "carriers": "on or beside the defect", "lowest_of_the_charges_tried_at_fermi_levels": "below 1.32 eV", "formation_energy_in_r2scan_ev": 4.01, "bonds_of_the_added_Sr": "N at 2.45, N at 2.49, N at 2.69, N at 2.70, N at 2.82, N at 2.82, N at 3.00 Å", "new_bonds_between_anions": ["N36–N49 at 1.54 Å"], "other_minima": [{"uncorrected_energy_over_this_in_hse06_ev": 0.1, "unpaired_electrons": 2, "carriers": "some trapped elsewhere in the film"}, {"uncorrected_energy_over_this_in_hse06_ev": 0.42, "unpaired_electrons": 0}], "unpaired_electrons_tried_in_either_method": [0, 2], "starts": {"HSE06": 4, "r²SCAN": 37}, "largest_force_ev_per_angstrom": 0.023, "relaxed_positions_of_atoms_that_moved_over_0.15_angstrom": {"N1": [8.19, 3.96, 1.23], "N4": [3.19, 2.86, 0.48], "N5": [-0.05, 5.0, 8.1], "N6": [5.82, 0.08, 6.9], "N7": [5.29, 3.47, 2.44], "N9": [1.73, 10.48, 7.77], "N10": [6.9, 6.95, 0.1], "N14": [4.26, 7.72, 6.44], "N15": [3.23, 3.74, 5.0], "N16": [2.29, 4.34, 2.58], "N19": [9.8, 2.43, 7.0], "N20": [9.13, 6.78, 9.45], "N22": [5.26, 6.64, 8.67], "N26": [6.89, 1.6, 2.42], "N27": [2.16, 1.7, 6.3], "N28": [7.06, 8.28, 7.94], "N31": [4.23, 7.62, 0.44], "N32": [4.95, 5.97, 1.83], "N33": [8.87, 7.02, 1.92], "N34": [7.76, 5.12, 8.5], "N36": [9.91, 3.58, 9.74], "N37": [10.77, 2.54, 1.59], "N38": [7.39, 5.23, 3.39], "N39": [8.43, 9.04, 10.4], "N43": [1.46, 2.76, 8.69], "N46": [4.44, 4.68, 9.75], "N47": [-0.23, 9.08, 8.98], "N49": [0.0, 4.68, 0.28], "N53": [5.61, 2.36, 4.99], "N54": [2.82, 5.52, 7.46], "N55": [-0.36, 5.38, 2.81], "N59": [4.02, 1.64, 8.72], "N60": [9.52, 5.93, 4.97], "N61": [0.88, 4.39, 5.49], "Si65": [7.57, 9.66, 9.03], "Si67": [5.73, 5.05, 2.98], "Si68": [5.25, 8.15, 7.82], "Si70": [8.63, 5.3, 2.21], "Si72": [5.28, 6.26, 0.03], "Si76": [4.43, 5.21, 8.13], "Si79": [6.7, 2.98, 1.47], "Si80": [-0.05, 3.26, 8.39], "Si88": [9.5, 5.22, 8.98], "Si92": [9.4, 2.84, 0.62], "Si93": [7.34, 6.7, 9.08], "Si94": [7.8, 8.11, 1.06], "Si96": [0.63, 4.19, 1.87], "Si97": [1.4, 9.33, 8.92], "Si98": [4.21, 7.54, 2.18], "Si101": [10.98, 1.16, 2.6], "Si102": [3.05, 5.14, 4.03], "Si107": [2.4, 1.57, 8.01], "Si108": [10.4, 4.62, 4.29], "Si110": [9.88, 8.17, 10.04], "Si111": [4.24, 2.89, 10.01], "Sr112": [2.02, 5.2, 10.01]}}, {"charge": "−1", "unpaired_electrons": 1, "carriers": "some trapped elsewhere in the film", "lowest_of_the_charges_tried_at_fermi_levels": "above 1.32 eV and below 1.75 eV", "formation_energy_in_r2scan_ev": 4.38, "correction_included_in_hse06_ev": 0.12, "bonds_of_the_added_Sr": "N at 2.27, N at 2.36, N at 2.61, N at 2.86, N at 2.88, N at 2.99, N at 3.10 Å", "atoms_with_most_spin": [{"atom": "N4", "spin": 0.76, "from_the_added_atom_angstrom": 3.5, "bonds": "Si at 1.67, Si at 1.72 Å"}, {"atom": "N46", "spin": 0.1, "from_the_added_atom_angstrom": 2.4, "bonds": "Si at 1.63, Si at 1.64, Sr at 2.36 Å"}], "other_minima": [{"uncorrected_energy_over_this_in_hse06_ev": 0.53, "unpaired_electrons": 1, "carriers": "on or beside the defect"}], "unpaired_electrons_tried_in_either_method": [1], "starts": {"HSE06": 4, "r²SCAN": 18}, "largest_force_ev_per_angstrom": 0.019, "relaxed_positions_of_atoms_that_moved_over_0.15_angstrom": {"N1": [8.19, 3.98, 1.21], "N6": [5.84, 0.07, 6.83], "N9": [1.77, 10.27, 7.63], "N10": [7.09, 7.07, 0.09], "N15": [3.21, 3.75, 5.01], "N16": [2.42, 4.38, 2.55], "N20": [9.37, 6.59, 9.5], "N27": [2.08, 1.68, 6.35], "N28": [7.05, 8.13, 8.0], "N32": [4.91, 6.16, 1.73], "N33": [8.92, 7.02, 1.94], "N36": [9.63, 3.46, 9.54], "N38": [7.35, 5.3, 3.36], "N39": [8.53, 9.02, 10.35], "N43": [1.12, 2.16, 8.9], "N46": [3.84, 4.14, 9.57], "N47": [-0.23, 9.04, 8.94], "N49": [0.57, 5.23, 0.49], "N55": [-0.36, 5.38, 2.89], "N60": [9.5, 5.92, 5.01], "N61": [0.86, 4.39, 5.5], "Si67": [5.71, 5.15, 2.9], "Si70": [8.65, 5.29, 2.23], "Si72": [5.46, 6.79, 0.16], "Si88": [10.25, 5.08, 9.47], "Si93": [7.68, 6.55, 9.18], "Si96": [0.72, 4.34, 1.86], "Si102": [3.07, 5.17, 4.07], "Si108": [10.37, 4.61, 4.32], "Si110": [9.96, 8.11, 10.03], "Sr112": [2.47, 5.84, 10.49]}}, {"charge": "−2", "unpaired_electrons": 0, "lowest_of_the_charges_tried_at_fermi_levels": "above 1.75 eV", "formation_energy_in_r2scan_ev": 5.71, "correction_included_in_hse06_ev": 0.51, "bonds_of_the_added_Sr": "N at 2.33, N at 2.42, N at 2.47, N at 2.61, N at 2.64, N at 2.66 Å", "other_minima": [{"uncorrected_energy_over_this_in_hse06_ev": 0.13, "unpaired_electrons": 0}], "unpaired_electrons_tried_in_either_method": [0], "starts": {"HSE06": 3, "r²SCAN": 12}, "largest_force_ev_per_angstrom": 0.008, "relaxed_positions_of_atoms_that_moved_over_0.15_angstrom": {"N1": [8.25, 3.95, 1.26], "N4": [3.31, 2.72, 0.5], "N5": [0.08, 4.92, 8.23], "N6": [5.8, 0.07, 6.87], "N7": [5.33, 3.47, 2.42], "N9": [1.73, 10.41, 7.74], "N10": [6.93, 6.93, 0.08], "N14": [4.25, 7.69, 6.45], "N15": [3.2, 3.76, 5.03], "N16": [2.37, 4.34, 2.6], "N20": [9.28, 6.65, 9.5], "N22": [4.9, 6.71, 8.76], "N26": [6.92, 1.6, 2.43], "N27": [2.13, 1.7, 6.34], "N28": [7.02, 8.23, 7.94], "N30": [4.44, 9.34, 8.74], "N31": [4.36, 7.78, 0.5], "N32": [4.92, 5.99, 1.81], "N33": [8.88, 7.0, 1.92], "N36": [9.62, 3.47, 9.55], "N38": [7.38, 5.25, 3.4], "N39": [8.42, 8.97, 10.34], "N40": [5.95, 2.56, 10.53], "N43": [1.26, 2.51, 8.81], "N46": [4.51, 4.6, 9.75], "N47": [-0.25, 9.08, 8.98], "N49": [0.43, 5.31, 0.56], "N53": [5.6, 2.35, 4.97], "N54": [2.81, 5.45, 7.47], "N55": [-0.38, 5.4, 2.96], "N59": [4.01, 1.62, 8.72], "N60": [9.49, 5.91, 5.06], "N61": [0.83, 4.34, 5.57], "Si67": [5.74, 5.07, 2.95], "Si68": [5.21, 8.11, 7.86], "Si70": [8.66, 5.28, 2.26], "Si72": [5.27, 6.32, 0.0], "Si76": [4.44, 5.19, 8.16], "Si79": [6.76, 2.98, 1.47], "Si88": [10.12, 5.15, 9.51], "Si93": [7.57, 6.58, 9.18], "Si94": [7.81, 8.08, 1.04], "Si96": [0.7, 4.39, 1.91], "Si97": [1.39, 9.29, 8.93], "Si98": [4.21, 7.58, 2.19], "Si102": [3.09, 5.15, 4.02], "Si107": [2.34, 1.5, 8.06], "Si108": [10.36, 4.6, 4.36], "Si110": [9.9, 8.14, 10.06], "Si111": [4.35, 2.83, 10.02], "Sr112": [2.1, 4.71, 9.92]}}]}